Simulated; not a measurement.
{"formula": "RbTl2YCl6", "space_group": "R3", "property": "spin–orbit splittings at the band edges", "method": {"name": "r²SCAN with spin–orbit coupling", "program": "dft", "known_error": "In our tests on 11 semiconductors with no atom heavier than tellurium, r²SCAN's split-off energies were typically 5% under the measured ones (in Carrier and Wei, arXiv:cond-mat/0403409), while its gaps are usually too narrow, and its spin splittings have had only one test against measurement (Sakano et al., arXiv:1205.3005)."}, "notes": ["The bands, and so the gap, were made self-consistent with spin–orbit coupling, with no atom moved.", "The ground state's gap with the coupling is from another run, whose band edges were sought in another way.", "Coordinates of k are in the reciprocal axes of the conventional cell.", "The remaining notes are on the crystal's structure and ground state.", "The gap of a halide in r²SCAN+rVV10 is typically 25 to 35% too narrow, by our tests.", "With spin–orbit coupling a gap in r²SCAN+rVV10 is usually too narrow, so it needn't be nearer the real one than the gap without."], "caution": "The crystal's structure or ground state is in some doubt; see the notes after the results.", "values": {"r²SCAN_gap_without_the_coupling_eV": 4.73, "r²SCAN_gap_with_the_coupling_eV": 4.33, "valence_top_at": "zone-boundary point k = (0, 0, 1.5)", "conduction_bottom_at": "near k = (0.15, 0.35, 0.98)", "valence_spin_splitting_meV": 0, "valence_spin_splitting_coefficient_α_eV_Å": "under 0.05", "conduction_spin_splitting_meV": 170, "conduction_spin_splitting_coefficient_α_eV_Å": 0.72}, "structure": {"cell": {"a": 7.927, "c": 17.959}, "sites": [["Rb", "3a", 0, 0, 0], ["Tl", "3a", 0, 0, 0.2281], ["Tl", "3a", 0, 0, 0.7429], ["Y", "3a", 0, 0, 0.5152], ["Cl", "9b", 0.0063, 0.7433, 0.6084], ["Cl", "9b", 0.0793, 0.3603, 0.1065]], "relaxed_in": "r²SCAN+rVV10", "starting_structure": "a calculated one from the Alexandria database"}, "ground_state": {"method": "r²SCAN+rVV10", "program": "dft", "energy_above_hull_meV_per_atom": 52, "magnetic_order": "none"}, "notes_on_the_results": {"notes": ["Without the coupling, the conduction edge at the zone-boundary point k = (0, 0.5, 1) has three levels within 581 meV. With it, the second pair of levels there lies 350 meV higher than the first, and the third 916 meV higher. The closest fit to one threefold level has a split-off energy of 632 meV, with the reverse of the coupling's sign in p orbitals. That doesn't count as a value, since levels so far apart may be unrelated, and fit by chance.", "Without the coupling, the valence edge isn't a threefold level that lies clear of the other bands, so it gets no split-off energy.", "Spins at the valence edge: the band's two branches lie within 1 meV of each other. Near the zone-boundary point k = (0, 0, 1.5) they have no splitting that is linear in k, or one with a coefficient under 0.05 eV Å. The fit gives about 0.037, which is too small to be resolved here.", "Spins at the conduction edge: the band's two branches lie 173 meV apart. The edge lies 0.134 Å⁻¹ from the zone-boundary point k = (0, 0.5, 1), where time reversal makes them meet, and 53 meV lower than the band there. Near that point they part by 2αk, with a linear coefficient α of 0.72 eV Å roughly along [1 −1 0], 0.22 roughly along [2 3 −2], and next to nothing at right angles to both. The spins keep mostly to one axis, roughly along [2 3 −1]. Their component along it makes up 96% of their squared length, with each direction of k weighted by its splitting squared. The points that are equivalent to it, or nearly, have other axes, and over them all the share is 52%. Rashba's pattern makes up 33% of the spins' squared length, with the same weights.", "The remaining notes are on the crystal's structure and ground state.", "The crystal's relaxation moved far from the starting structure."]}, "run_times": {"this_property": ["r²SCAN single point, 2 runs (10 atoms): 6 s (3×3×3 k-mesh) and 13 s (5×5×5 k-mesh) on 4 vCPUs (Intel Xeon).", "r²SCAN single point with band energies, 3 runs (10 atoms, 3×3×3 k-mesh): from 9 s (bands at 15 k-points) to 18 s (bands at 48 k-points) on 4 vCPUs (Intel Xeon), summing to 40 s.", "r²SCAN+SOC single point with band energies (10 atoms, 3×3×3 k-mesh, with a search for the band edges over many further k-points): 28 s on 16 vCPUs (Intel Xeon).", "Together these used 11 vCPU-minutes."]}}